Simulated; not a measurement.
{"formula": "Fe4RuAl5", "space_group": "P4/mmm", "property": "electric field gradients and quadrupole couplings", "method": {"name": "r²SCAN", "program": "dft", "known_error": "In our tests on 74 crystals, none a known magnet or with a U, 83 quadrupole couplings lay typically 10% from the measured ones, but small ones can be far off, and in four salts with nearly degenerate d orbitals Fe's Mössbauer splittings were mostly 1.6 to 3 times too large."}, "notes": ["The gradients are for atoms at rest. Vzz is the tensor's principal value of largest size. A coupling is the size of eQVzz/h, for the isotope's tabulated quadrupole moment Q (Stone, IAEA, INDC(NDS)-0833, 2021). A site's number counts its element's sites in the structure's order.", "The gradients are those of the magnetic state, whose order, uneven filling of the orbitals or slight distortion can give a site a gradient or an asymmetry that the structure's symmetry forbids. Where it makes a site's atoms differ, the largest is given. An NQR line leaves out the hyperfine field of that order, which would split it.", "The remaining notes are on the crystal's structure and ground state.", "r²SCAN puts the magnetic metals Cr, Fe and Co too low in energy beside many of their compounds, so one that has been made can seem unstable, most of all where that element is among its competing phases.", "r²SCAN can give a metal moments that are too large, or that the real one lacks, and can choose the wrong order."], "caution": "Some of these results are doubtful; see the notes after them.", "values": {"sites": {"Fe1": {"Vzz_1e21_V_per_m2": 0.29, "asymmetry": 0.23}, "Fe2": {"Vzz_1e21_V_per_m2": 1.21, "asymmetry": 0.26}, "Ru": {"Vzz_1e21_V_per_m2": 4.7, "asymmetry": 0.76, "isotope": "101Ru", "quadrupole_coupling_size_MHz": 52.3, "highest_NQR_line_MHz": 14.4}, "Al1": {"Vzz_1e21_V_per_m2": 0.43, "asymmetry": 0.09, "Vzz_axis": "at right angles to c", "isotope": "27Al", "quadrupole_coupling_size_MHz": 1.54, "highest_NQR_line_MHz": 0.461}, "Al2": {"Vzz_1e21_V_per_m2": 0.14, "asymmetry": 0.79, "Vzz_axis": "at right angles to c", "isotope": "27Al", "quadrupole_coupling_size_MHz": 0.512, "highest_NQR_line_MHz": 0.14}, "Al3": {"Vzz_1e21_V_per_m2": 0.86, "asymmetry": 0.68, "Vzz_axis": "along c (towards a neighbouring Al)", "isotope": "27Al", "quadrupole_coupling_size_MHz": 3.04, "highest_NQR_line_MHz": 0.85}}}, "structure": {"cell": {"a": 3.053, "c": 13.634}, "sites": [["Fe", "2g", 0, 0, 0.2114], ["Fe", "2g", 0, 0, 0.3956], ["Ru", "1a", 0, 0, 0], ["Al", "1d", 0.5, 0.5, 0.5], ["Al", "2h", 0.5, 0.5, 0.1016], ["Al", "2h", 0.5, 0.5, 0.3023]], "relaxed_in": "r²SCAN", "starting_structure": "a calculated one from the Alexandria database"}, "ground_state": {"method": "r²SCAN", "program": "dft", "energy_above_hull_meV_per_atom": 80, "magnetic_order": "antiferromagnetic"}, "notes_on_the_results": {"notes": ["By Löwdin's projections, Al1's p orbital along the axis of Vzz holds 0.82 electrons, and the two across it 0.84 each on average; Al2's p orbital along the axis of Vzz holds 0.76 electrons, and the two across it 0.77 each on average; Al3's p orbital along the axis of Vzz holds 0.79 electrons, and the two across it 0.85 each on average. These counts move charge from anions to cations, so they compare only between sites with like neighbours, and to about 0.03 electron. In our tests an imbalance of under 0.2 electron followed the gradient poorly.", "At Fe1, Fe2 and Ru, a coarser mesh of k-points may change the gradient by up to a quarter, or by 0.04 × 10²¹ V/m² where it is small.", "The remaining notes are on the crystal's structure and ground state.", "The pattern of the opposed spins is in doubt, since the order that was lowest in rougher runs seems to lack a change of structure by which the ground state gained.", "In its magnetic order, a distortion strains the crystal by up to 2.7%, which is averaged out in the structure that is given."]}, "run_times": {"this_property": ["r²SCAN single point with electric field gradients, 2 runs (20 atoms, spin-polarised): 57 s (378 k-points) and 93 s (720 k-points) on 16 vCPUs (AMD EPYC).", "r²SCAN single point (20 atoms, 392 k-points, spin-polarised): 75 s on 16 vCPUs (AMD EPYC).", "Together these used 60 vCPU-minutes."]}}